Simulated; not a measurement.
{"formula": "Tm(NO3)3", "space_group": "P2_1/c", "property": "relaxed structure and formation energy", "method": {"name": "r²SCAN+rVV10", "program": "our DFT code", "known_error": "On layered crystals in our tests, it missed measured formation enthalpies by 0.08 eV per atom and volumes by 1.9% on average. Its competing phases and elements may have used any of our builds. Put on one zero, their energies agreed within 0.13 meV per atom in nine of ten, but about one magnetic run in fifty ended in another state."}, "notes": ["The hull is built from a list of measured and predicted phases of these elements, in the same method. Most of those were relaxed by a learned potential and then loosely by DFT, which in a few left the potential's cell as it was.", "A label such as N1 counts that element's sites, in the structure's order.", "The formation energy is relative to hcp Tm (taken without spin, though weak 5d moments would lower that metal by about 25 meV per atom in r²SCAN with 4f frozen), N₂ molecules and O₂ molecules.", "Our list of phases has no other structure of this formula, so none was compared.", "Tm is calculated as trivalent, with its 4f electrons held in the core, so their moment and levels are left out. Its PAW file is pslibrary's, regenerated with an added f projector that was set by agreement with VASP.", "Holding 4f in the core leaves false steps in formation energy from one lanthanide to the next. In our tests against measurement, and relative to La₂O₃, the sesquioxides in plain r²SCAN are bound too weakly by 0.4 eV for each Pr, 0.25 for Nd and 0.1 for Sm, and too strongly by up to 0.1 for Tb to Er and 0.2 for Tm. Gd's and Lu's, with 4f in the valence, are 0.15 and 0.2 too weak on that scale. The steps are smaller in alloys. The energy above the hull mostly cancels these steps. A frozen 4f shell overstates the lanthanides' contraction. In our r²SCAN tests against measured cells, insulators' volumes were typically 2% too large with Pr or Nd and 1 to 2% too small with Dy to Tm, against 0.5% too large with Y, La or Lu. Tm's empty 4f level may really lie below the conduction band, and narrow the gap.", "The gap in r²SCAN+rVV10 is usually too narrow, unless a real 4f level lies inside it."], "structure": {"cell": {"a": 10.823, "b": 6.004, "c": 9.417, "beta": 92.86}, "sites": [["Tm", "4e", 0.2362, 0.1784, 0.211], ["N", "4e", 0.0093, 0.1121, 0.6731], ["N", "4e", 0.2875, 0.73, 0.1965], ["N", "4e", 0.3842, 0.2158, 0.9705], ["O", "4e", 0.0496, 0.2591, 0.0813], ["O", "4e", 0.0804, 0.0687, 0.7796], ["O", "4e", 0.096, 0.5331, 0.8413], ["O", "4e", 0.22, 0.6768, 0.6014], ["O", "4e", 0.2649, 0.2339, 0.9547], ["O", "4e", 0.3132, 0.5291, 0.1893], ["O", "4e", 0.33, 0.6538, 0.7975], ["O", "4e", 0.4252, 0.1526, 0.0892], ["O", "4e", 0.4463, 0.2375, 0.3703]], "relaxed_in": "r²SCAN+rVV10", "before_relaxation": {"source": "a calculated one from the Materials Project", "space_group": "P2_1/c", "cell": {"a": 11.183, "b": 6.116, "c": 9.65, "beta": 93.43}, "sites": [["Tm", "4e", 0.2315, 0.1759, 0.2125], ["N", "4e", 0.0071, 0.1216, 0.668], ["N", "4e", 0.2833, 0.728, 0.1973], ["N", "4e", 0.3798, 0.2177, 0.9771], ["O", "4e", 0.0481, 0.2488, 0.0794], ["O", "4e", 0.0761, 0.0763, 0.7742], ["O", "4e", 0.0964, 0.5438, 0.8488], ["O", "4e", 0.2151, 0.68, 0.6041], ["O", "4e", 0.2626, 0.2289, 0.9561], ["O", "4e", 0.3069, 0.5281, 0.1926], ["O", "4e", 0.3283, 0.6533, 0.7947], ["O", "4e", 0.4177, 0.1578, 0.097], ["O", "4e", 0.4429, 0.2333, 0.3818]]}}, "values": {"formation_energy_eV_per_atom": -1.097, "energy_above_hull_meV_per_atom": 0, "band_gap_eV": 3.9, "gap_is_direct": true, "least_direct_gap_eV": 3.9, "density_g_per_cm3": 3.86, "volume_Å3_per_atom": 11.75, "magnetic_order_without_4f_moments": "none", "dimensions_of_bonding": 2, "is_polar": false, "nearest_neighbours_Å": {"N–O": 1.22, "Tm–O": 2.28}, "neighbours": {"Tm": "10 O at 2.28 to 2.69 Å", "N1, N2 and N3": "3 O at 1.22 to 1.30 Å", "O1, O2, O3, O4, O6, O7 and O8": "1 N at 1.24 to 1.26 Å and 1 Tm at 2.28 to 2.40 Å", "O5": "1 N at 1.30 Å and 2 Tm at 2.36 and 2.47 Å", "O9": "1 N at 1.22 Å and 1 Tm at 2.69 Å"}, "shortest_distances_of_other_pairs_Å": {"Tm–N": 2.75}, "lowest_mixture_of_other_formulas": [{"formula": "N2O4", "space_group": "Im-3", "share_of_atoms": 0.692, "formation_energy_eV_per_atom": -0.233, "structure_is_from": "the Materials Project"}, {"formula": "Tm2O2(O2)", "space_group": "C2/m", "share_of_atoms": 0.231, "formation_energy_eV_per_atom": -3.414, "structure_is_by_analogy": true}, {"formula": "O2", "space_group": "C2/m", "share_of_atoms": 0.077, "formation_energy_eV_per_atom": -0.068, "structure_is_from": "the Materials Project"}], "energy_above_that_mixture_meV_per_atom": -142}, "notes_on_the_results": {"notes": ["DFT reaches this structure both by itself and after a learned potential has taken the relaxation's first steps. No distortion of lower symmetry was looked for, except any that an order of spins or orbitals brings, so the crystal may be unstable against one.", "Through its 10 O, Tm shares edges with 4 N, and corners with 2 Tm and 2 N. Through their 3 O, N1 and N2 each share an edge with 1 Tm, and a corner with 1 Tm. Through its 3 O, N3 shares edges with 2 Tm.", "The strongest bonds, judged by their lengths, form layers, and the shortest contact between those is O–O at 2.87 Å.", "The relaxed crystal is itself among the listed phases, one from the Materials Project, and the Materials Project or the COD lists a sample in its space group.", "No moments survive from a start with parallel spins.", "The band gap is direct, at Γ."]}, "run_times": {"relaxation_and_ground_state": ["The learned potential PET-OMat, first guess at the structure, which DFT may not use (52 atoms): 31 s on 4 vCPUs (AMD EPYC).", "Our DFT code, r²SCAN+rVV10 single point, 2 runs (52 atoms, spin-polarised): 20 s (16 k-points) and 21 s (18 k-points) on 16 vCPUs (AMD EPYC).", "Our DFT code, r²SCAN+rVV10 relaxation, 4 runs (52 atoms): from 15 s (12 k-points, 5 steps) to 39 s (16 k-points, 11 steps) on 16 vCPUs (AMD EPYC), summing to 99 s.", "Our DFT code, r²SCAN+rVV10 single point with band energies, 2 runs (52 atoms, 18 k-points): 12 s (bands at 5 k-points) and 34 s (bands at 66 k-points) on 16 vCPUs (AMD EPYC).", "Together these used 52 vCPU-minutes."]}}